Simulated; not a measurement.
{"formula": "Hf3Zr3AlBi2", "space_group": "P-62m", "property": "optical response and colour of a metal", "method": {"name": "r²SCAN", "program": "dft", "known_error": "In our tests on 21 metals, its reflectance near 633 nm missed the measured one by 4 percentage points in the median, but by 19 to 28 in copper, TiN and AuAl₂, and in an earlier test by 38 in VN."}, "notes": ["The spectrum is that of independent particles, without local fields or spin–orbit coupling. The free electrons' damping isn't calculated, but taken as 0.1 eV. The transitions between bands are smeared by 0.1 eV, and their lifetimes, which would smooth peaks and dips, are left out.", "A reflectance is a flat surface's at normal incidence, and the colour is that of its mirror reflection in daylight. They and ε are means over polarisations. The film is free-standing and has that mean ε, and the sunlight is AM1.5G. The sphere is far smaller than the wavelength, and a value for a range is a mean over photon energy. The dip is the lowest clear local minimum from 390 to 750 nm, and its place is only rough.", "The lowest plasmon is taken as the first energy at which ε₁ rises through zero with an ε₂ under 2, or under 5 if that zero is sharp. The strongest peak of energy loss can lie far higher. Over 8 eV ε₁ often grazes zero, so the plasmon can be many eV wide, and another zero could have counted. Its energy hasn't been tested against measurement."], "structure": {"cell": {"a": 7.612, "c": 4.06}, "sites": [["Hf", "3f", 0.234, 0, 0], ["Zr", "3g", 0.6069, 0, 0.5], ["Al", "1b", 0, 0, 0.5], ["Bi", "2c", "1/3", "2/3", 0]], "relaxed_in": "r²SCAN", "starting_structure": "a calculated one from the Open Quantum Materials Database"}, "values": {"unscreened_plasma_energy_of_free_electrons_eV": 1.49, "least_unscreened_plasma_energy_over_polarisations_eV": 0.94, "polarisation_of_plasmon_and_onset": "along c", "lowest_plasmon_eV": 16.68, "interband_onset_eV": null, "reflectance_percent": {"450 nm": 43, "550 nm": 55, "633 nm": 55, "650 nm": 55}, "permittivity_at_633_nm": {"ε1": 4.6, "ε2": 25}, "dip_in_reflectance": {"wavelength_nm": 470, "reflectance_percent": 41}, "interband_ε2": {"0.5 eV": 25, "0.75 eV": 28, "1 eV": 37, "1.25 eV": 32, "1.5 eV": 25, "2 eV": 25, "3 eV": 15, "5 eV": 9.0}, "colour_CIELAB": {"L*": 78, "a*": -2, "b*": 11, "C*": 11}, "sunlight_absorbed_by_an_opaque_piece_percent": 47, "daylight_through_a_10_nm_film_percent": 23, "width_of_hyperbolic_range_eV": 0.0, "absorption_of_a_small_sphere_in_water_um2_per_um3": {"400 to 700 nm": 14, "700 to 1350 nm": 3.8}, "mean_interband_ε2_from_800_to_2500_nm": 31}, "ground_state": {"method": "r²SCAN", "program": "dft", "energy_above_hull_meV_per_atom": 0, "magnetic_order": "none"}, "notes_on_the_results": {"notes": ["The free electrons' plasma energy is 1.49 eV (0.9 across c and 2.2 along c). The plasmon is given for light polarised along c, where the crystal conducts best. That polarisation's ε₁ first rises through zero at 0.29 eV, but with an ε₂ of 32 that is too damped to count as a plasmon. The lowest zero that is sharp, or has little loss, is the plasmon at 16.68 eV.", "Up to 8 eV, the mean ε₂ of the transitions between bands has local peaks of 38 at 1.0 eV and 9.6 at 6.9 eV. For light polarised along c, the ε₂ of the transitions between bands is already over 1 at 0.3 eV, the lowest energy that is looked at, so no onset is given. A clear window, in which it stays under 1 just above the plasmon, is looked for only where the plasmon lies under 5 eV.", "Between 0.5 and 5 eV, a small sphere of it in water absorbs with its most prominent peak at 2.52 eV, where its cross-section for each volume is 19 μm² per μm³ and ε is −0.26 + 12i for the polarisation that absorbs most. By 5 eV that cross-section has risen further, to 57. The sphere's plasmon needs ε₁ near −3.5 and a small ε₂.", "From 2.14 eV to 2.53 eV, ε₁ is negative for one polarisation and positive for another, and that is the widest of several such stretches. But to count as hyperbolic it has to be larger in size than ε₂ in both, and no such range is 0.05 eV wide. Within that stretch it comes nearest at 2.42 eV, where ε is −2.6 + 14i across c and 2.6 + 14i along c."]}, "run_times": {"this_property": ["r²SCAN single point with independent-particle optics (9 atoms, 396 k-points, 163 bands, k·p interpolation between the k-points): 2.0 min on 4 vCPUs (AMD EPYC)."]}}